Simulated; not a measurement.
{"material": "Y3Ni4B4C3", "space_group": "I4/mmm (139)", "method": "Plane-wave PAW DFT in our DFT code, on a perfect, fully ordered crystal, which may really be disordered, or stable only at another pressure or temperature. The main method, r²SCAN, relaxed it at 0 K within its space group, and searched its primitive cell for a lower electronic or magnetic state. Its Fermi surface is in r²SCAN, PBEsol, LAK (the meta-GGA of Lebeda, Aschebrock and Kümmel), HSE06 and r²SCAN with spin–orbit coupling, all from that structure and any moments, with no further search. Spin–orbit coupling is left out unless it's named. The interpolated bands were cut into sheets at a row of energies, for a thermal mean at 295 K, and Chambers's formula was summed over the electrons' semiclassical orbits on them, without magnetic breakdown. Except in any section on phonons, the scattering isn't calculated. Every state is assumed to have either the same mean free path λ or the same relaxation time, whose size then cancels from the weak-field Hall coefficient. In r²SCAN, PBEsol, LAK, HSE06 and r²SCAN with spin–orbit coupling the sheets are the program's coarser ones, since the run with the usual ones failed. The Hall tensors for assumed scattering in r²SCAN, PBEsol, LAK, HSE06 and r²SCAN with spin–orbit coupling, at 295 K, and any bands' parts of them, come instead from further runs, in which our own code summed the weak-field limit of Chambers's formula over the sheets' triangles, with no orbits. Those sheets were cut at the usual accuracy, though in PBEsol, LAK and HSE06 without the program's optional refinement.", "definitions": "The Hall tensor R is that of E = (R B) × J, and is negative for electrons. Its mean is a third of its trace. The Hall density is 1/|eR|, from that mean, and counts the carriers only for a single round pocket. ρλ is the resistivity times an equal path, and its mean is that of the mean conductivity. The Hall mobility is the size of the mean R over the mean resistivity, so in an anisotropic metal it mixes directions. It's left out where the anisotropy is extreme, or puts it above the mobility for every choice of axes. The ballistic conductance is per area of the named plane. x lies along a, y in the plane of a and b, and z at right angles to both.", "tests": "Our tests, as shares of a Hall tensor's largest component (or of 0.5e-10 m³/C, if that is more), for assumed scattering: in the main method, finer meshes and sheets moved about 4,000 metals' tensors at 0 K by a median 0.3%, about one in 100 by over 10%, and the worst by 56%. Our own sum over the triangles stands in for the orbits where the usual sheets failed, where ρλ differs over tenfold between directions, or where the tensors at 0 and 295 K lie very far apart. In PBEsol, VASP with BoltzTraP2 repeated 131 cells of up to 8 atoms within a median 2.5% for equal paths and 5% for equal times, though a tenth were over about 20% off, and the worst 73%. The finer settings moved the mean transverse magnetoresistance at 100 T nm by a median 0.3% of itself and up to 20%, where it's over 0.001%. HSE06's k-mesh is twice as coarse as the others', and neither it nor the phonons' meshes were tested.", "lab_check": "Our Hall coefficients missed their lab check, which was fixed beforehand for equal paths. In 15 nonmagnetic compounds at room temperature, two of them silicides and none an aluminide, the main method's differed from the measured ones by a median 59%, with one sign wrong, and 5 of 14 elements' signs were wrong too. For equal times the compounds' differed by 57%, with no sign wrong. With the phonons' own scattering they differed by 39%, with no sign wrong, in the 14 that gave a value. Most of the measurements are of films or were read off figures, and three doubtful ones were left out. Other studies of three of our worst misses, which we looked for only afterwards, differ from those used by up to tenfold and lie nearer to ours, so these figures may overstate our errors up to twofold.", "doubts": ["Some of these results are doubtful; see the notes after them."], "with_the_phonons'_scattering": "Its phonons weren't calculated, so its stability is unchecked too.", "Hall_coefficient_at_295_K_for_assumed_scattering_1e-10_m3_C": {"r²SCAN": {"equal_mean_free_paths": {"field along a": -5.85, "field along c": -6.81, "mean": -6.17}, "equal_relaxation_times": {"field along a": -5.14, "field along c": -4.97, "mean": -5.08}}, "PBEsol": {"equal_mean_free_paths": {"field along a": -4.84, "field along c": -6.68, "mean": -5.46}, "equal_relaxation_times": {"field along a": -4.38, "field along c": -5.49, "mean": -4.75}}, "LAK": {"equal_mean_free_paths": {"field along a": -6.65, "field along c": -7.53, "mean": -6.94}, "equal_relaxation_times": {"field along a": -5.42, "field along c": -5.23, "mean": -5.36}}, "HSE06": {"equal_mean_free_paths": {"field along a": -5.27, "field along c": -5.47, "mean": -5.34}, "equal_relaxation_times": {"field along a": -4.8, "field along c": -3.4, "mean": -4.34}}, "r²SCAN with spin–orbit coupling": {"equal_mean_free_paths": {"field along a": -5.87, "field along c": -6.86, "mean": -6.2}, "equal_relaxation_times": {"field along a": -5.14, "field along c": -4.82, "mean": -5.04}}}, "its_mean_for_equal_paths": {"sign": "All 5 methods with a value have it negative, though they share that assumption.", "range_across_methods_1e-10_m3_C": 1.6, "as_percent_of_their_mean_size": 27.0}, "from_that_mean": {"r²SCAN": {"sign": "as of electrons", "Hall_density_1e22_per_cm3": 1.01, "Hall_density_per_atom": 0.116, "Hall_mobility_for_each_nm_of_path_cm2_V_s": 3.03}, "PBEsol": {"sign": "as of electrons", "Hall_density_1e22_per_cm3": 1.14, "Hall_density_per_atom": 0.131, "Hall_mobility_for_each_nm_of_path_cm2_V_s": 2.77}, "LAK": {"sign": "as of electrons", "Hall_density_1e22_per_cm3": 0.899, "Hall_density_per_atom": 0.103, "Hall_mobility_for_each_nm_of_path_cm2_V_s": 3.23}, "HSE06": {"sign": "as of electrons", "Hall_density_1e22_per_cm3": 1.17, "Hall_density_per_atom": 0.134, "Hall_mobility_for_each_nm_of_path_cm2_V_s": 2.55}, "r²SCAN with spin–orbit coupling": {"sign": "as of electrons", "Hall_density_1e22_per_cm3": 1.01, "Hall_density_per_atom": 0.115, "Hall_mobility_for_each_nm_of_path_cm2_V_s": 3.01}}, "by_band_in_r²SCAN_for_equal_paths": {"about": "The bands near the Fermi level, upwards in energy, but for those with next to no part. Two that a screw axis sticks together on a face of the zone count as one.", "bands": [{"percent_of_the_conductivity": 0.1, "part_of_the_mean_Hall_coefficient_1e-10_m3_C": 0.135}, {"percent_of_the_conductivity": 14.3, "part_of_the_mean_Hall_coefficient_1e-10_m3_C": 3.11}, {"percent_of_the_conductivity": 43.1, "part_of_the_mean_Hall_coefficient_1e-10_m3_C": -6.45}, {"percent_of_the_conductivity": 20.1, "part_of_the_mean_Hall_coefficient_1e-10_m3_C": -0.818}, {"percent_of_the_conductivity": 16.7, "part_of_the_mean_Hall_coefficient_1e-10_m3_C": -1.23}, {"percent_of_the_conductivity": 5.7, "part_of_the_mean_Hall_coefficient_1e-10_m3_C": -0.912}]}, "magnetoresistance": {"about": "The rise of the resistivity in a field, in % and to no finer than 0.001, for equal paths. It depends only on the field times the path. A mean is over fields and currents along x, y and z. These values have no lab check.", "transverse_mean": {"r²SCAN": {"100 T nm": 3.4, "1000 T nm": 77.0}, "PBEsol": {"100 T nm": 3.9, "1000 T nm": 80.0}, "LAK": {"100 T nm": 3.2, "1000 T nm": 73.0}, "HSE06": {"100 T nm": 3.6, "1000 T nm": 77.0}, "r²SCAN with spin–orbit coupling": {"100 T nm": 3.2, "1000 T nm": 76.0}}, "longitudinal_mean": {"r²SCAN": {"100 T nm": 1.5, "1000 T nm": 18.0}, "PBEsol": {"100 T nm": 1.7, "1000 T nm": 20.0}, "LAK": {"100 T nm": 1.3, "1000 T nm": 16.0}, "HSE06": {"100 T nm": 1.8, "1000 T nm": 22.0}, "r²SCAN with spin–orbit coupling": {"100 T nm": 1.2, "1000 T nm": 17.0}}, "in_r²SCAN_at_100_T_nm": {"field along x": {"current along x": 1.1, "current along y": 2.0, "current along z": 6.2}, "field along y": {"current along x": 2.0, "current along y": 1.1, "current along z": 6.2}, "field along z": {"current along x": 2.1, "current along y": 2.1, "current along z": 2.1}}}, "Fermi_surface": {"r²SCAN": {"rho_lambda_1e-16_ohm_m2": {"along a": 17.6, "along c": 29.8, "mean": 20.4}, "mean_speed_1e5_m_s": 4.24, "ballistic_conductance_1e15_S_m2": {"(001)": 0.287, "(100)": 0.386, "(110)": 0.418, "(101)": 0.385, "(111)": 0.417}}, "PBEsol": {"rho_lambda_1e-16_ohm_m2": {"along a": 17.4, "along c": 26.7, "mean": 19.7}, "mean_speed_1e5_m_s": 4.12, "ballistic_conductance_1e15_S_m2": {"(001)": 0.308, "(100)": 0.396, "(110)": 0.423, "(101)": 0.395, "(111)": 0.422}}, "LAK": {"rho_lambda_1e-16_ohm_m2": {"along a": 18.7, "along c": 30.6, "mean": 21.5}, "mean_speed_1e5_m_s": 4.21, "ballistic_conductance_1e15_S_m2": {"(001)": 0.276, "(100)": 0.362, "(110)": 0.394, "(101)": 0.361, "(111)": 0.393}}, "HSE06": {"rho_lambda_1e-16_ohm_m2": {"along a": 16.9, "along c": 40.1, "mean": 20.9}, "mean_speed_1e5_m_s": 5.04, "ballistic_conductance_1e15_S_m2": {"(001)": 0.237, "(100)": 0.391, "(110)": 0.423, "(101)": 0.389, "(111)": 0.422}}, "r²SCAN with spin–orbit coupling": {"rho_lambda_1e-16_ohm_m2": {"along a": 17.6, "along c": 31.2, "mean": 20.6}, "mean_speed_1e5_m_s": 4.19, "ballistic_conductance_1e15_S_m2": {"(001)": 0.278, "(100)": 0.382, "(110)": 0.417, "(101)": 0.381, "(111)": 0.416}}}, "at_0_K": {"Hall_coefficient_1e-10_m3_C": {"r²SCAN": {"equal_mean_free_paths": {"field along a": -3.85, "field along c": -7.58, "mean": -5.1}, "equal_relaxation_times": {"field along a": -4.65, "field along c": -5.28, "mean": -4.86}}}, "largest_change_of_a_component_with_finer_meshes_and_sheets_in_r²SCAN": {"equal_mean_free_paths": {"1e-10_m3_C": 0.022, "percent_of_the_largest_component": 0.3}, "equal_relaxation_times": {"1e-10_m3_C": 0.014, "percent_of_the_largest_component": 0.3}}}, "copper_calculated_likewise": {"Hall_coefficient_at_295_K_1e-10_m3_C": {"with_the_phonons'_scattering": {"r²SCAN": -0.399, "PBEsol": -0.389, "RPBE": -0.477}, "equal_mean_free_paths": {"r²SCAN": -0.357, "PBEsol": -0.358, "LAK": -0.35, "HSE06": -0.375}, "equal_relaxation_times": {"r²SCAN": -0.452, "PBEsol": -0.453, "LAK": -0.444, "HSE06": -0.472}}, "transverse_magnetoresistance_at_100_T_nm_percent": {"r²SCAN": 0.027, "PBEsol": 0.027, "LAK": 0.027, "HSE06": 0.028}}, "structure_in_r²SCAN": {"conventional_cell": {"lengths_A": [3.5521, 3.5521, 25.4406], "angles_deg": [90.0, 90.0, 90.0]}, "primitive_vectors_A": [[-1.7761, 1.7761, 12.7203], [1.7761, -1.7761, 12.7203], [1.7761, 1.7761, -12.7203]], "fractional_sites": [["Y", 0.0, 0.0, 0.0], ["Y", 0.2992, 0.2992, 0.0], ["Y", 0.7008, 0.7008, 0.0], ["Ni", 0.6004, 0.1004, 0.5], ["Ni", 0.1004, 0.6004, 0.5], ["Ni", 0.3996, 0.8996, 0.5], ["Ni", 0.8996, 0.3996, 0.5], ["B", 0.1445, 0.1445, 0.0], ["B", 0.8555, 0.8555, 0.0], ["B", 0.4412, 0.4412, 0.0], ["B", 0.5588, 0.5588, 0.0], ["C", 0.5, 0.5, 0.0], ["C", 0.2031, 0.2031, 0.0], ["C", 0.7969, 0.7969, 0.0]]}, "notes_on_the_results": {"doubts": ["In HSE06 the program warned of a possible lower state, with a gap or unpaired spins, though true metals can get that warning too. None was searched for."]}, "run_times": ["relaxation of the crystal in our DFT code, with no result as it ran out of memory: 1,019 s on 32 vCPUs (Intel Xeon).", "relaxation of the crystal in our DFT code, with no result as it ran out of memory: 624 s on 60 vCPUs (Intel Xeon).", "r²SCAN relaxation of the crystal, with a search for lower electronic states, in our DFT code (14 atoms): 131 s on 32 vCPUs (Intel Xeon).", "r²SCAN Fermi sheets at 295 K, with their orbits in a magnetic field, in our DFT code, in which at least one calculation stopped for want of memory: 166 s on 16 vCPUs (AMD EPYC).", "r²SCAN Fermi sheets at 295 K, with their orbits in a magnetic field, in our DFT code (14 atoms): 94 s on 16 vCPUs (Intel Xeon).", "r²SCAN Fermi sheets at 0 K, with their orbits in a magnetic field, in our DFT code, 2 runs (14 atoms): 139 to 552 s each on 16 vCPUs (AMD EPYC 9755, Intel Xeon).", "PBEsol Fermi sheets at 295 K, with their orbits in a magnetic field, in our DFT code, in which at least one calculation stopped for want of memory: 136 s on 16 vCPUs (Intel Xeon).", "PBEsol Fermi sheets at 295 K, with their orbits in a magnetic field, in our DFT code (14 atoms): 123 s on 16 vCPUs (Intel Xeon).", "LAK Fermi sheets at 295 K, with their orbits in a magnetic field, in our DFT code, in which at least one calculation stopped for want of memory: 191 s on 16 vCPUs (AMD EPYC).", "LAK Fermi sheets at 295 K, with their orbits in a magnetic field, in our DFT code (14 atoms): 75 s on 16 vCPUs (AMD EPYC).", "HSE06 Fermi sheets at 295 K, with their orbits in a magnetic field, in our DFT code, in which at least one calculation stopped for want of memory: 346 s on 16 vCPUs (AMD EPYC).", "HSE06 Fermi sheets at 295 K, with their orbits in a magnetic field, in our DFT code (14 atoms): 407 s on 16 vCPUs (AMD EPYC 9755).", "r²SCAN with spin–orbit coupling Fermi sheets at 295 K, with their orbits in a magnetic field, in our DFT code, in which at least one calculation stopped for want of memory, 2 runs: 181 to 440 s each on 16 vCPUs (AMD EPYC, AMD EPYC 9755).", "r²SCAN with spin–orbit coupling Fermi sheets at 295 K, with their orbits in a magnetic field, in our DFT code (14 atoms): 192 s on 32 vCPUs (Intel Xeon).", "r²SCAN Fermi sheets at 295 K, for the sum over their triangles, in our DFT code (14 atoms): 1,173 s on 16 vCPUs (Intel Xeon).", "PBEsol Fermi sheets at 295 K, for the sum over their triangles, in our DFT code (14 atoms): 82 s on 16 vCPUs (AMD EPYC).", "LAK Fermi sheets at 295 K, for the sum over their triangles, in our DFT code (14 atoms): 102 s on 16 vCPUs (AMD EPYC).", "HSE06 Fermi sheets at 295 K, for the sum over their triangles, in our DFT code (14 atoms): 301 s on 16 vCPUs (AMD EPYC).", "r²SCAN with spin–orbit coupling Fermi sheets at 295 K, for the sum over their triangles, in our DFT code, in which at least one calculation stopped for want of memory, 2 runs: 179 to 374 s each on 16 vCPUs (AMD EPYC, Intel Xeon).", "r²SCAN with spin–orbit coupling Fermi sheets at 295 K, for the sum over their triangles, in our DFT code, 2 runs (14 atoms): 504 to 1,079 s each on 32 vCPUs (AMD EPYC, Intel Xeon)."]}